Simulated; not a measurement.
{"formula": "Pb2(BO3)Br", "space_group": "P321", "property": "point defect", "of": {"defect": "Pb vacancy"}, "method": {"name": "r²SCAN supercell at one k-point, searched from several starting structures in PBEsol, corrected for its size, and set against HSE06's band edges", "program": "VASP 6.6.1, with our DFT code for the band edges and the permittivity, and pydefect 0.10.1 for the correction"}, "notes": ["Charges from +4 to −2 were calculated, in a supercell of 56 atoms whose images lie 10.0 Å apart. There, at one mean-value k-point, away from Γ, VASP relaxed 29 defect structures with PBEsol, and then, with r²SCAN, the best at each charge that the defect held. A relaxation stops, often at its first step in the second functional, once it is predicted to gain under 4 meV more in the first or 8 meV in the second, and that gain is counted. One that runs out of steps may have up to 50 meV left. The size correction (after Kumagai and Oba) uses a static permittivity of 10.9 to 14.5 by axis.", "The band edges are HSE06's, by our DFT code, 4.3 eV apart. Aligned by the mean electrostatic potential, HSE06's valence-band top lies 0.37 eV below r²SCAN's, and its conduction-band bottom 0.21 eV above r²SCAN's, whose gap is 3.70 eV with the supercell's settings. These values leave out spin–orbit coupling, which narrows the ground state's gap by 0.37 eV. Unless it is said below, a deep level stays put while those edges move, so its depth changes by that edge's shift.", "Only the nearest neighbours are listed, so longer bonds may be left out.", "The remaining notes are on the crystal's structure and ground state.", "The gap in r²SCAN is typically 20 to 30% too narrow, by our tests.", "With spin–orbit coupling a gap in r²SCAN is usually too narrow, so it needn't be nearer the real one than the gap without."], "caution": "Some of these results are doubtful; see the notes after them.", "structure": {"cell": {"a": 4.99, "c": 6.79}, "sites": [["Pb", "2d", "1/3", "2/3", 0.21], ["B", "1a", 0, 0, 0], ["O", "3e", 0.7238, 0, 0], ["Br", "1b", 0, 0, 0.5]], "relaxed_in": "r²SCAN", "starting_structure": "a calculated one from the Open Quantum Materials Database"}, "values": {"stable_charges": null, "transition_levels": null, "formation_energy_with_fermi_level_at_valence_band_top_eV": null, "formation_energy_with_fermi_level_in_mid_gap_eV": null}, "ground_state": {"method": "r²SCAN", "program": "our DFT code", "energy_above_hull_meV_per_atom": 0, "magnetic_order": "none"}, "notes_on_the_results": {"notes": ["The defect's levels aren't settled, since at a charge of +4 and +3 the whole cell rearranged. Started from the same rearrangement, the perfect supercell gains nothing that matters in PBEsol, so the rearrangement is the defect's own, and reaches too far for this cell.", "The study goes on without counting those runs of the defect, so none of the numbers below is settled. As the Fermi level rises through the gap, the defect's charge goes from +2 to 0, then −2. (+2/0) lies 0.72 eV above the valence-band top and 3.56 eV below the conduction-band bottom. It takes more than one electron at once, but there the charge +1 lies 0.07 eV higher, so near that a negative U isn't shown. (0/−2) lies 0.83 eV above the valence-band top and 3.46 eV below the conduction-band bottom. It takes more than one electron at once, and there the charge −1 lies 0.42 eV higher. But the hole at −1 is taken to move with the valence-band top, and those at 0 aren't, in much the same structure, so a negative U isn't shown.", "At a charge of −2, its 3 nearest O (at first 2.31 Å away) move about 0.1 Å outwards. At a charge of 0, its 3 nearest O (at first 2.31 Å away) move by up to 0.3 Å outwards. At a charge of +2, one Br atom nearby moves 1.0 Å towards the site, and then has 1 Pb at 2.72 Å, 1 B at 3.20 Å and 1 O at 3.21 Å, while 4 other Br atoms move 0.7 to 0.8 Å.", "Formation energy, not settled: 1.44 eV with the Fermi level in mid-gap (2.63 eV at the valence-band top and −2.84 eV at the conduction-band bottom), under the conditions of growth that favour the defect most, with a chemical potential, counted from the element at 0 K, of −1.58 eV for Pb, in equilibrium with Br₂ gas at 1000 K and 1 bar, O₂ gas at 1000 K and 1 bar and solid Pb₂B₅O₉Br from the Materials Project. Under the conditions that favour it least, it costs 1.58 eV more. Where the energy is below zero, the defect would form until it had moved the Fermi level.", "At a charge of 0 the defect can capture an electron from the conduction-band bottom, which frees 3.04 eV. Its luminescence isn't settled, since its levels aren't, so these numbers are only for information. The atoms then move, by 7.3 amu^½ Å in mass-weighted distance, and give 0.76 eV to phonons, so the emission peaks at 2.29 eV. Of that relaxation, 0.09 eV is the correction for the cell's size, mostly for the ions' polarisation beyond it. The motion and its forces are only those within the cell. By the forces that set off that motion, the phonons' mean energy is 48 meV, and so the Huang–Rhys factor is 16. That makes the band 0.45 eV wide at half its height in the cold, and 0.52 eV at 300 K. The two states' parabolas cross 1.7 eV up, which is the classical barrier to capture without light. Any error in HSE06's gap passes into these energies. This capture is at the level (0/−1), 1.24 eV above the valence-band top and 3.04 eV below the conduction-band bottom. That isn't among the levels above, since the state at a charge of −1 misses being stable by 0.42 eV where it comes nearest. In that state, with one unpaired electron and 62% of the atoms' spin on one Pb, three Br and one O, its 3 nearest O (at first 2.31 Å away) move about 0.15 Å outwards.", "At a charge of +4, +3, +2 and 0 at least one starting structure didn't settle, or rearranged the whole cell, and is left out. At a charge of 0 or above, the vacancy's holes can bond the anions around it in many ways. So further starting structures brought those anions together, or moved one towards the empty site. The most promising new structures, if any, were also relaxed in r²SCAN, and count where it finds them clearly lower. A still lower one isn't ruled out. Not every starting structure settled in the search for a distortion that traps a hole at a charge of −2, so a lower state at a charge of −1 may have been missed.", "These further numbers aren't settled. States at a charge of +4 and +3 aren't counted, since the whole cell rearranged. If they are counted, then by r²SCAN's own states, at +4, +3, +2, +1, 0, −1 and −2, (+4/+2) lies 0.43 eV above the valence-band top, and the uncounted state at a charge of +3 misses being stable by 0.20 eV. At a charge of −1 the search for a trapped hole found one that is bound by 1.63 eV, but without the hole that structure relaxes in PBEsol to 0.10 eV below the counted one at −2. The distortion that traps the hole costs 1.12 eV, so that its light would peak at 1.53 eV."], "on_the_method": {"known_error": "This sort of defect wasn't checked systematically, but donors' levels deeper than 0.1 eV were 0.4 eV from measured ones on average, and anion vacancies' 0.6 eV; formation energies were 0.5 eV off for Schottky and Frenkel pairs, nearly all in halides, and a like calculation of neutral oxygen vacancies was 0.8 eV off."}}, "run_times": {"this_property": ["Our DFT code, r²SCAN single point, 2 runs (7 atoms): 6 s (100 k-points) and 17 s (288 k-points) on 4 vCPUs.", "Our DFT code, HSE06 single point with band energies (7 atoms, 36 k-points, bands at 1 k-point): 14 s on 16 vCPUs (AMD EPYC).", "Our DFT code, r²SCAN single point with band energies (7 atoms, 144 k-points, bands at 4 k-points): 11 s on 4 vCPUs (Intel Xeon).", "Our DFT code, r²SCAN DFPT Γ-point phonons, permittivity and Born charges with their ground state (7 atoms, 100 k-points, further k-points of its own for the field's response): 33 s on 16 vCPUs (Intel Xeon).", "pydefect, finite-size charge corrections, 46 runs: 2 to 4 s each on 4 vCPUs, summing to 1.8 min.", "Its runs, timed or not, include those on the perfect crystal, and any on an element, but not those behind its hull of competing phases."]}}